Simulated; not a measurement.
{"formula": "CaAl4O7", "space_group": "C2/c", "property": "surface energy and band edges", "of": {"face": "(1 1 0)", "terminations": ["half a plane of O, with Al at 0.80 Å and CaO2 at 1.66 Å beneath it as cut", "O, with Al at 0.59 Å, half a plane of O at 0.86 Å and Al at 1.46 Å beneath it as cut"]}, "method": {"name": "r²SCAN on a slab, with HSE06 for the band edges that are marked so", "program": "dft", "known_error": "In our tests on ten faces, ionisation energies were on average 0.4 eV off in HSE06 and 0.8 in r²SCAN, and up to 1.1 and 1.7 too low (MgO), and seven faces' affinities 0.3 and 0.4 eV off on average, and up to 0.9 and 1.2; the surface energy is untested."}, "notes": ["The band edges are the crystal's own, and leave out the face's states in the gap, which either side may hold.", "The cut isn't flat, but goes round some atoms.", "The slab's two sides differ, so its energy and stress are their means, and any pair of numbers is in the order of the terminations.", "The slab is bare and stoichiometric. A learned potential (PET-OMat) chose its cut and starting positions, from which r²SCAN relaxed it, with its middle held. A reconstruction may have been missed.", "The remaining notes are on the crystal's structure and ground state.", "A crystal with this formula and space group has been made, but this one began from another, predicted structure, and needn't have the same arrangement of atoms.", "The gap in r²SCAN is typically 20 to 30% too narrow, by our tests."], "caution": "Some of these results are doubtful; see the notes after them.", "values": {"mean_surface_energy_J_per_m2": 1.37, "ionisation_energy_eV": [6.71, 8.86], "electron_affinity_eV": [1.61, 3.75], "ionisation_energy_hse06_eV": [7.5, 9.66], "electron_affinity_hse06_eV": [1.33, 3.49], "filled_surface_states_above_valence_top_eV": 0.98, "empty_surface_states_below_conduction_bottom_eV": 0.14, "mean_tensile_surface_stress_averaged_over_directions_N_per_m": -1.1, "outer_atoms_move_out_from_slab_middle_A": [{"O": -0.71}, {"O": -0.13}]}, "structure": {"cell": {"a": 12.647, "b": 9.104, "c": 5.207, "beta": 98.29}, "sites": [["Ca", "4e", 0, 0.1456, 0.25], ["Al", "8f", 0.1099, 0.4414, 0.5077], ["Al", "8f", 0.1704, 0.0938, 0.7213], ["O", "4e", 0, 0.4954, 0.25], ["O", "8f", 0.1147, 0.041, -0.0057], ["O", "8f", 0.1167, 0.2557, 0.5839], ["O", "8f", 0.1908, 0.4416, 0.2343]], "relaxed_in": "r²SCAN", "starting_structure": "a calculated one from the Open Quantum Materials Database", "slab": {"atoms": 72, "thickness_A": 22.1, "surface_cell": {"a": 5.21, "b": 7.79, "gamma": 83.3}}}, "ground_state": {"method": "r²SCAN", "program": "dft", "energy_above_hull_meV_per_atom": 52, "magnetic_order": "none"}, "notes_on_the_results": {"notes": ["Relaxing forms new Al–O bonds of 1.76 Å in place of severed ones.", "It moves O atoms by up to 2.5 Å, so the values are of a face that has rearranged, and may no longer end as it was cut.", "The surface stress isn't converged with thickness: a thinner slab gives -0.9 N/m.", "The cut breaks 9.9 Al–O (1.74 to 1.77 Å) bonds per nm², besides 2.5 Ca–O (3.19 Å) contacts, for the two new faces together.", "The remaining notes are on the crystal's structure and ground state.", "Another structure of this formula, a measured one (COD 3500014) in space group C2/c too but with its atoms arranged differently, lies 49 meV per atom below the crystal."]}, "run_times": {"this_property": ["The learned potential PET-OMat, first guess at the structure, which DFT may not use (24 atoms): 13 s on 4 vCPUs (AMD EPYC).", "The learned potential PET-OMat, screening and relaxations of candidate slabs, 4 runs: from 3.4 min (at most 128 atoms, 1 face) to 7.7 min (at most 128 atoms, 13 faces) on 16 vCPUs, summing to 19 min.", "r²SCAN relaxation in a fixed cell, 6 runs (cell with vacuum): from 20 s (72 atoms, 4 k-points, 5 steps) to 49 s (72 atoms, 12 k-points, 7 steps) on 16 vCPUs (AMD EPYC), summing to 3.4 min.", "r²SCAN single point, 10 runs (cell with vacuum): from 12 s (48 atoms, 6 k-points) to 35 s (120 atoms, 9 k-points) on 16 vCPUs (AMD EPYC), summing to 3.6 min.", "r²SCAN single point, 3 runs (24 atoms): from 11 s (54 k-points) to 21 s (48 k-points) on 4 vCPUs (AMD EPYC), summing to 46 s.", "r²SCAN single point with band energies, 3 runs (cell with vacuum): from 45 s (72 atoms, 12 k-points, bands at 22 k-points) to 2.0 min (120 atoms, 9 k-points, bands at 20 k-points) on 16 vCPUs (AMD EPYC), summing to 4.1 min.", "r²SCAN single point with band energies, 2 runs (24 atoms, bands at 1 k-point): 9 s (24 k-points) and 10 s (36 k-points) on 4 vCPUs (AMD EPYC).", "HSE06 single point with band energies (24 atoms, 24 k-points, bands at 1 k-point): 16 s on 16 vCPUs (AMD EPYC).", "HSE06 single point, 3 runs (cell with vacuum): from 48 s (48 atoms, 6 k-points) to 63 s (72 atoms, 4 k-points) on 16 vCPUs (AMD EPYC), summing to 2.7 min.", "Together these used 8.9 vCPU-hours.", "These runs were for 3 cuts of its faces together."]}}